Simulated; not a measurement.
{"material": "GaTe on ZrS₃", "family": "stacked monolayers of unlike semiconductors", "design": {"first": "ZrS3", "second": "GaTe"}, "what": "The band offsets of one monolayer on another. The barrier for an electron is the second sheet's conduction edge less the first's, and for a hole the first's valence edge less the second's. Where a sheet's two faces are of different elements, the one named last faces the other sheet. A polar sheet's free structure may be given either way up. No sheet's stability was tested. Structures are Cartesian, in Å.", "method": "Each free sheet is relaxed in r²SCAN+rVV10 within its structure type, after a rough relaxation in PBEsol. Its band edges against the vacuum are HSE06's, with r²SCAN's shift by spin–orbit coupling. A slightly strained common cell, relaxed in r²SCAN+rVV10, adds the dipole that joining makes. It stands for a twisted or incommensurate stack, on which the spacing and binding depend. The sheets' mixing of states and screening of each other are left out, as are excitons, and an alloy is one ordered cell. All is in VASP, without spin polarisation.", "check_against_measurements": {"summary": "No barrier for electrons was scored against a measurement in this family. Five between dichalcogenides of Mo, W or Pt were missed by 0.07 eV on average (Baranowski 2017, Li 2021, Catanzaro 2023, Zhao 2024, Zhang 2025). The one that was found for another sheet, from MoS₂ into BN, is converted from two measurements for holes that disagree (Xing 2020, Huberich 2026), and the calculation is 1.3 eV under their mean. The barrier for holes failed its check, mostly through doubtful measurements that it missed by up to 2.8 eV, as from WSe₂ into SnS₂ (Zribi 2019). It was 0.4 to 0.5 eV too small into BN from three dichalcogenides (Ulstrup 2019, Sushko 2020, Magorrian 2022), and 0.4 too large from MoSe₂ into PbI₂ (Xiao 2020). From WS₂ into GaS it is 0.97 eV, against 0.58 for stoichiometric GaS and 0.92 for a sulphur-poor film (Lu 2021). The least change below is a guess from those misses. No binding energy was checked.", "properties": {"barrier for electrons": {"bar": "unchecked", "least_change_taken_as_resolved": "0.6 eV"}}, "failed": {"barrier for holes": "an error in a change of 1.12 eV, against a bar of 0.35 and 1.07 for predicting no change, mostly through three doubtful measurements among nine"}}, "first": {"name": "ZrS3", "formula": "ZrS3", "structure_type": "chains of trigonal prisms, like ZrSe₃", "edges_against_the_facing_vacuum_eV": {"r2SCAN": {"valence": -6.283, "conduction": -4.78}, "HSE06": {"valence": -6.617, "conduction": -4.6}, "HSE06_with_spin_orbit_shift": {"valence": -6.613, "conduction": -4.6}}, "edges_in_this_cell's_zone": ["0.24 Å⁻¹ from Γ", "Γ"], "gap_eV": 2.013, "least_direct_gap_eV": 2.033, "vacuum_rise_from_far_to_facing_side_eV": -0.0, "before_relaxing": {"symbols": ["Zr", "Zr", "S", "S", "S", "S", "S", "S"], "cell": [[3.676942, 0.0, 0.0], [0.0, 5.219255, 0.0], [0.0, 0.0, 19.914611]], "positions": [[2.757707, 0.743109, 11.330891], [0.919236, 3.323566, 8.58372], [0.919236, 4.903999, 12.865038], [0.919236, 0.728393, 9.471279], [2.757707, 3.338282, 10.443332], [0.919236, 1.761316, 12.914611], [2.757707, 2.305359, 7.0], [2.757707, 4.381931, 7.049573]]}, "relaxed": {"symbols": ["Zr", "Zr", "S", "S", "S", "S", "S", "S"], "cell": [[3.635424, 0.0, 0.0], [0.0, 5.155382, 0.0], [0.0, 0.0, 19.916545]], "positions": [[2.726569, 0.718008, 11.340712], [0.908857, 3.298899, 8.575833], [0.908857, 4.837023, 12.907882], [0.908857, 0.720564, 9.472277], [2.726569, 3.296344, 10.444268], [0.908857, 1.74495, 12.916545], [2.726569, 2.271957, 7.0], [2.726569, 4.335267, 7.008663]]}}, "second": {"name": "GaTe", "formula": "GaTe", "structure_type": "like GaSe, with pairs of bonded cations", "edges_against_the_facing_vacuum_eV": {"r2SCAN": {"valence": -5.518, "conduction": -3.681}, "HSE06": {"valence": -5.756, "conduction": -3.521}, "HSE06_with_spin_orbit_shift": {"valence": -5.625, "conduction": -3.519}}, "edges_in_this_cell's_zone": ["0.13 Å⁻¹ from Γ", "M"], "gap_eV": 2.105, "least_direct_gap_eV": 2.52, "vacuum_rise_from_far_to_facing_side_eV": -0.0, "before_relaxing": {"symbols": ["Te", "Ga", "Ga", "Te"], "cell": [[4.004, 0.0, 0.0], [-2.002, 3.467566, 0.0], [0.0, 0.0, 18.819911]], "positions": [[0.0, 2.31171, 7.0], [0.0, 0.0, 8.189956], [0.0, 0.0, 10.629956], [0.0, 2.31171, 11.819911]]}, "relaxed": {"symbols": ["Te", "Ga", "Ga", "Te"], "cell": [[4.06497, 0.0, 0.0], [-2.032485, 3.520367, 0.0], [0.0, 0.0, 18.949462]], "positions": [[-0.0, 2.346911, 7.0], [-0.0, 0.0, 8.26209], [-0.0, 0.0, 10.687373], [-0.0, 2.346911, 11.949462]]}}, "alignment": "type II, with electrons in ZrS₃ and holes in GaTe, 1.10 eV apart", "barriers_from_first_into_second_eV": {"electron": 1.002, "hole": -0.91}, "stack": {"principal_strains": [[0.0191, -0.0095], [0.0098, -0.0181]], "spacing_A": 3.632, "rigid_binding_meV_per_A2": 14.29, "rise_of_second_sheet_by_the_dipole_eV": -0.079, "before_relaxing": {"symbols": ["Zr", "Zr", "S", "S", "S", "S", "S", "S", "Zr", "Zr", "S", "S", "S", "S", "S", "S", "Zr", "Zr", "S", "S", "S", "S", "S", "S", "Zr", "Zr", "S", "S", "S", "S", "S", "S", "Zr", "Zr", "S", "S", "S", "S", "S", "S", "Zr", "Zr", "S", "S", "S", "S", "S", "S", "Zr", "Zr", "S", "S", "S", "S", "S", "S", "Zr", "Zr", "S", "S", "S", "S", "S", "S", "Zr", "Zr", "S", "S", "S", "S", "S", "S", "Te", "Ga", "Ga", "Te", "Te", "Ga", "Ga", "Te", "Te", "Ga", "Ga", "Te", "Te", "Ga", "Ga", "Te", "Te", "Ga", "Ga", "Te", "Te", "Ga", "Ga", "Te", "Te", "Ga", "Ga", "Te", "Te", "Ga", "Ga", "Te", "Te", "Ga", "Ga", "Te", "Te", "Ga", "Ga", "Te", "Te", "Ga", "Ga", "Te", "Te", "Ga", "Ga", "Te"], "cell": [[10.83085, 0.0, 0.0], [3.35601, 15.720624, 0.0], [0.0, 0.0, 28.358007]], "positions": [[7.965426, 9.750594, 11.340712], [9.812999, 7.127237, 8.575833], [9.838287, 5.563805, 12.907882], [9.77061, 9.747996, 9.472277], [8.007815, 7.129834, 10.444268], [9.787451, 8.706755, 12.916545], [7.990974, 8.171076, 7.0], [8.024896, 6.073817, 7.008663], [8.050184, 4.510386, 11.340712], [9.897757, 1.887029, 8.575833], [9.923044, 0.323597, 12.907882], [9.855367, 4.507788, 9.472277], [8.092573, 1.889626, 10.444268], [9.872209, 3.466547, 12.916545], [8.075731, 2.930868, 7.0], [8.109654, 0.833609, 7.008663], [4.355142, 9.750594, 11.340712], [6.202716, 7.127237, 8.575833], [6.228003, 5.563805, 12.907882], [6.160326, 9.747996, 9.472277], [4.397532, 7.129834, 10.444268], [6.177168, 8.706755, 12.916545], [4.38069, 8.171076, 7.0], [4.414612, 6.073817, 7.008663], [4.4399, 4.510386, 11.340712], [6.287473, 1.887029, 8.575833], [6.312761, 0.323597, 12.907882], [6.245084, 4.507788, 9.472277], [4.48229, 1.889626, 10.444268], [6.261925, 3.466547, 12.916545], [4.465448, 2.930868, 7.0], [4.49937, 0.833609, 7.008663], [7.880668, 14.990802, 11.340712], [9.728241, 12.367445, 8.575833], [9.753529, 10.804013, 12.907882], [9.685852, 14.988204, 9.472277], [7.923058, 12.370042, 10.444268], [9.702693, 13.946963, 12.916545], [7.906216, 13.411284, 7.0], [7.940138, 11.314025, 7.008663], [11.575709, 9.750594, 11.340712], [2.592432, 7.127237, 8.575833], [2.61772, 5.563805, 12.907882], [2.550043, 9.747996, 9.472277], [11.618099, 7.129834, 10.444268], [2.566884, 8.706755, 12.916545], [11.601257, 8.171076, 7.0], [11.635179, 6.073817, 7.008663], [11.660467, 4.510386, 11.340712], [2.67719, 1.887029, 8.575833], [2.702478, 0.323597, 12.907882], [2.6348, 4.507788, 9.472277], [0.872006, 1.889626, 10.444268], [2.651642, 3.466547, 12.916545], [0.855165, 2.930868, 7.0], [0.889087, 0.833609, 7.008663], [4.270385, 14.990802, 11.340712], [6.117958, 12.367445, 8.575833], [6.143246, 10.804013, 12.907882], [6.075569, 14.988204, 9.472277], [4.312774, 12.370042, 10.444268], [6.09241, 13.946963, 12.916545], [4.295933, 13.411284, 7.0], [4.329855, 11.314025, 7.008663], [11.490952, 14.990802, 11.340712], [13.338525, 12.367445, 8.575833], [2.532962, 10.804013, 12.907882], [13.296135, 14.988204, 9.472277], [11.533341, 12.370042, 10.444268], [13.312977, 13.946963, 12.916545], [11.5165, 13.411284, 7.0], [11.550422, 11.314025, 7.008663], [11.344225, 12.397152, 21.358007], [10.60691, 14.580572, 20.095917], [10.60691, 14.580572, 17.670634], [11.344225, 12.397152, 16.408545], [7.454274, 11.0871, 21.358007], [6.716959, 13.27052, 20.095917], [6.716959, 13.27052, 17.670634], [7.454274, 11.0871, 16.408545], [10.505222, 8.466996, 21.358007], [9.767907, 10.650416, 20.095917], [9.767907, 10.650416, 17.670634], [10.505222, 8.466996, 16.408545], [3.564323, 9.777048, 21.358007], [2.827008, 11.960468, 20.095917], [2.827008, 11.960468, 17.670634], [3.564323, 9.777048, 16.408545], [6.615271, 7.156944, 21.358007], [5.877956, 9.340364, 20.095917], [5.877956, 9.340364, 17.670634], [6.615271, 7.156944, 16.408545], [9.66622, 4.53684, 21.358007], [8.928905, 6.72026, 20.095917], [8.928905, 6.72026, 17.670634], [9.66622, 4.53684, 16.408545], [2.72532, 5.846892, 21.358007], [1.988005, 8.030312, 20.095917], [1.988005, 8.030312, 17.670634], [2.72532, 5.846892, 16.408545], [5.776269, 3.226788, 21.358007], [5.038954, 5.410208, 20.095917], [5.038954, 5.410208, 17.670634], [5.776269, 3.226788, 16.408545], [8.827217, 0.606684, 21.358007], [8.089902, 2.790104, 20.095917], [8.089902, 2.790104, 17.670634], [8.827217, 0.606684, 16.408545], [1.886318, 1.916736, 21.358007], [1.149003, 4.100156, 20.095917], [1.149003, 4.100156, 17.670634], [1.886318, 1.916736, 16.408545], [8.293277, 15.017256, 21.358007], [4.199951, 1.480052, 20.095917], [4.199951, 1.480052, 17.670634], [8.293277, 15.017256, 16.408545], [4.403326, 13.707204, 21.358007], [0.31, 0.17, 20.095917], [0.31, 0.17, 17.670634], [4.403326, 13.707204, 16.408545]]}, "relaxed": {"symbols": ["Zr", "Zr", "S", "S", "S", "S", "S", "S", "Zr", "Zr", "S", "S", "S", "S", "S", "S", "Zr", "Zr", "S", "S", "S", "S", "S", "S", "Zr", "Zr", "S", "S", "S", "S", "S", "S", "Zr", "Zr", "S", "S", "S", "S", "S", "S", "Zr", "Zr", "S", "S", "S", "S", "S", "S", "Zr", "Zr", "S", "S", "S", "S", "S", "S", "Zr", "Zr", "S", "S", "S", "S", "S", "S", "Zr", "Zr", "S", "S", "S", "S", "S", "S", "Te", "Ga", "Ga", "Te", "Te", "Ga", "Ga", "Te", "Te", "Ga", "Ga", "Te", "Te", "Ga", "Ga", "Te", "Te", "Ga", "Ga", "Te", "Te", "Ga", "Ga", "Te", "Te", "Ga", "Ga", "Te", "Te", "Ga", "Ga", "Te", "Te", "Ga", "Ga", "Te", "Te", "Ga", "Ga", "Te", "Te", "Ga", "Ga", "Te", "Te", "Ga", "Ga", "Te"], "cell": [[10.83085, 0.0, 0.0], [3.35601, 15.720624, 0.0], [0.0, 0.0, 28.512134]], "positions": [[7.960243, 9.758035, 11.325454], [9.811855, 7.12642, 8.582251], [9.855429, 5.547391, 12.899613], [9.767381, 9.752644, 9.453625], [8.007073, 7.13191, 10.456333], [9.760222, 8.712043, 12.878364], [8.00606, 8.156709, 7.002664], [8.008467, 6.092172, 7.005725], [8.052995, 4.517045, 11.320843], [9.898591, 1.889365, 8.584187], [9.949324, 0.311356, 12.889954], [9.855789, 4.509296, 9.449125], [8.097482, 1.88893, 10.455662], [9.8589, 3.483417, 12.905358], [8.086491, 2.914366, 7.001695], [8.095681, 0.849889, 7.012783], [4.349221, 9.746825, 11.326288], [6.202273, 7.127091, 8.584375], [6.235159, 5.533121, 12.9185], [6.157678, 9.746453, 9.455627], [4.39776, 7.129005, 10.455351], [6.159834, 8.728522, 12.917388], [4.394137, 8.156796, 7.003282], [4.398508, 6.092544, 7.00769], [4.440613, 4.509057, 11.316798], [6.288544, 1.887043, 8.588001], [6.331454, 0.306027, 12.913098], [6.248391, 4.512757, 9.449237], [4.480252, 1.888208, 10.455762], [6.255707, 3.468417, 12.867648], [4.481542, 2.91824, 7.004607], [4.48829, 0.853386, 7.008103], [7.883958, 14.992026, 11.328701], [9.728185, 12.365795, 8.584894], [9.768605, 10.776274, 12.926191], [9.6876, 14.988468, 9.456721], [7.923794, 12.371788, 10.458296], [9.687759, 13.962738, 12.916749], [7.921347, 13.396794, 7.002618], [7.925273, 11.33187, 7.006263], [11.572166, 9.751605, 11.325759], [2.592081, 7.126668, 8.585317], [2.63087, 5.556967, 12.860069], [2.547967, 9.748279, 9.453011], [11.615723, 7.128621, 10.452146], [2.546653, 8.72121, 12.918207], [11.616174, 8.157124, 7.002836], [11.623073, 6.092367, 7.005737], [11.661325, 4.505156, 11.320155], [2.678063, 1.886802, 8.584032], [2.722312, 0.30468, 12.912789], [2.634255, 4.50536, 9.44757], [0.873154, 1.888301, 10.457589], [2.643657, 3.493653, 12.926532], [0.873267, 2.916838, 7.00215], [0.871649, 0.85118, 7.007479], [4.274032, 14.985068, 11.330443], [6.118291, 12.367165, 8.585271], [6.143392, 10.792628, 12.896608], [6.075825, 14.988214, 9.457054], [4.313268, 12.367796, 10.458909], [6.085603, 13.96063, 12.914105], [4.311543, 13.394472, 7.000459], [4.314797, 11.330615, 7.009405], [11.493693, 14.990498, 11.328876], [13.338683, 12.368721, 8.585317], [2.547063, 10.785739, 12.905177], [13.299276, 14.986016, 9.456514], [11.533711, 12.368159, 10.457424], [13.293677, 13.966973, 12.927346], [11.528763, 13.395845, 7.0], [11.5375, 11.331706, 7.009501], [11.346295, 12.389129, 21.510524], [10.601968, 14.591263, 20.235783], [10.598969, 14.584101, 17.804511], [11.347972, 12.386243, 16.517112], [7.460673, 11.078363, 21.509619], [6.720139, 13.278997, 20.23345], [6.71722, 13.280495, 17.802528], [7.467541, 11.076182, 16.527184], [10.507348, 8.459739, 21.511397], [9.764961, 10.663702, 20.237732], [9.766732, 10.663795, 17.808245], [10.516498, 8.456497, 16.543416], [3.571341, 9.767147, 21.504237], [2.814654, 11.96877, 20.237236], [2.814234, 11.974185, 17.805882], [3.577654, 9.767015, 16.541557], [6.621165, 7.14888, 21.512134], [5.882208, 9.350348, 20.236288], [5.886329, 9.350751, 17.808244], [6.625525, 7.147597, 16.535101], [9.666576, 4.528607, 21.511177], [8.925233, 6.734724, 20.240934], [8.923359, 6.731901, 17.814623], [9.664613, 4.5273, 16.55275], [2.730633, 5.835267, 21.504307], [1.977355, 8.03983, 20.242412], [1.984943, 8.046326, 17.815651], [2.73191, 5.836689, 16.558066], [5.780688, 3.216076, 21.510142], [5.04318, 5.420777, 20.239758], [5.045968, 5.422794, 17.814478], [5.775313, 3.217736, 16.545879], [8.827358, 0.596525, 21.509456], [8.085457, 2.802217, 20.240556], [8.08233, 2.794962, 17.813747], [8.82041, 0.596557, 16.532736], [1.890746, 1.903796, 21.504022], [1.136008, 4.107913, 20.242478], [1.141027, 4.103327, 17.816245], [1.882538, 1.905755, 16.534925], [8.298453, 15.006785, 21.509073], [4.201582, 1.488312, 20.236273], [4.194878, 1.485474, 17.807505], [8.292849, 15.008068, 16.524311], [4.40927, 13.695008, 21.502318], [0.296597, 0.177284, 20.238372], [0.297353, 0.178999, 17.808174], [4.405936, 13.69667, 16.530103]]}}, "run_times": ["r²SCAN+rVV10 relaxation of a free sheet in VASP, on 9×6 k-points (8 atoms): 1,529 s on 16 vCPUs (AMD EPYC).", "r²SCAN and HSE06 bands of a free sheet in VASP, on 14×10 k-points (8 atoms): 818 s on 60 vCPUs (Intel Xeon).", "r²SCAN bands of a free sheet with spin–orbit coupling in VASP, on 14×10 k-points (8 atoms): 204 s on 60 vCPUs (Intel Xeon).", "r²SCAN+rVV10 relaxation of a free sheet in VASP, on 8×8 k-points (4 atoms): 214 s on 16 vCPUs (AMD EPYC).", "r²SCAN and HSE06 bands of a free sheet in VASP, on 12×12 k-points (4 atoms): 243 s on 16 vCPUs (AMD EPYC).", "r²SCAN bands of a free sheet with spin–orbit coupling in VASP, on 24×24 k-points (4 atoms): 736 s on 16 vCPUs (AMD EPYC).", "r²SCAN+rVV10 search for the stack's spacing in VASP, on 2×2 k-points (120 atoms): 13,969 s on 60 vCPUs (Intel Xeon).", "r²SCAN+rVV10 relaxation of the stack in VASP, on 2×2 k-points (120 atoms): 9,379 s on 60 vCPUs (Intel Xeon).", "r²SCAN+rVV10 energy and dipole of the stack in VASP, on 2×2 k-points (120 atoms): 1,944 s on 60 vCPUs (AMD EPYC).", "r²SCAN+rVV10 energy and dipole of the stack's lower sheet in VASP, on 2×2 k-points (72 atoms): 763 s on 60 vCPUs (Intel Xeon).", "r²SCAN+rVV10 energy and dipole of the stack's upper sheet in VASP, on 2×2 k-points (48 atoms): 488 s on 60 vCPUs (Intel Xeon)."]}